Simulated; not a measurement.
{"formula": "PbLaFe2O6", "space_group": "Imm2", "property": "relaxed structure and formation energy", "method": {"name": "r²SCAN+U (U = 2.5 eV on Fe)", "program": "dft", "known_error": "On oxides and halides with a U in our tests, it missed measured formation enthalpies by 0.03 eV per atom and volumes by 1% on average. Its competing phases and elements may have used any of our builds. Put on one zero, their energies agreed within 0.13 meV per atom in nine of ten, but about one magnetic run in fifty ended in another state."}, "notes": ["A learned potential took the relaxation's first steps, and DFT finished it. No distortion of lower symmetry was looked for, except any that an order of spins or orbitals brings, so the crystal may be unstable against one.", "The values with spin–orbit coupling rest on a further run, with no atom moved and the spins started along c. All the others leave it out. In our tests on four compounds of Pb, formation energies lay 0.12 eV per atom below measured enthalpies on average without the coupling, and 0.03 below with it.", "The hull is built from a list of measured and predicted phases of these elements, in the same method. Most of those were relaxed by a learned potential and then loosely by DFT, which in a few left the potential's cell as it was.", "The energies of the metals with a U, and of O₂, F₂ and Cl₂, each have a shift that is fitted to measured formation enthalpies.", "The states at the Fermi level are averaged over about 0.1 eV.", "A label such as O1 counts that element's sites, in the structure's order.", "The formation energy is relative to fcc Pb, double hcp La, Fe's fitted energy and O₂'s fitted energy.", "r²SCAN+U can choose the wrong magnetic order, or give one to a crystal that really has none."], "caution": "Some of these results are doubtful; see the notes after them.", "values": {"formation_energy_eV_per_atom": -2.069, "energy_above_hull_meV_per_atom": 83, "band_gap_eV": 0.0, "states_at_fermi_level_per_eV_per_atom": 0.11, "unenhanced_sommerfeld_coefficient_mJ_per_K2_per_mol_of_atoms": 0.26, "density_g_per_cm3": 7.7, "volume_Å3_per_atom": 11.95, "magnetic_order": "ferromagnetic", "kind_of_order_is_decided_in_this_method": false, "net_moment_μB_per_formula_unit": 9.0, "formation_energy_with_spin_orbit_eV_per_atom": -2.035, "band_gap_with_spin_orbit_eV": 0.0, "states_at_fermi_level_with_spin_orbit_per_eV_per_atom": 0.11, "dimensions_of_bonding": 3, "is_polar": true, "nearest_neighbours_Å": {"Fe–O": 1.96, "La–O": 2.45, "Pb–O": 2.55}, "neighbours": {"Pb": "12 O at 2.55 to 3.01 Å [PbO₁₂ cuboctahedron]", "La": "11 O at 2.45 to 2.97 Å [1 more O at 3.12 Å]", "Fe": "6 O (1 at 1.96, 4 at 1.97 and 1 at 1.98 Å) [FeO₆ octahedron]", "O1": "2 Fe at 1.96 Å (165° apart), 2 Pb at 2.55 and 3.01 Å and 2 La at 2.77 Å", "O2": "2 Fe at 1.98 Å (159° apart), 1 La at 2.45 Å and 2 Pb at 2.79 Å", "O3": "2 Fe at 1.97 Å (166° apart), 2 La at 2.56 and 2.97 Å and 2 Pb at 2.61 and 2.92 Å"}, "shortest_distances_of_other_pairs_Å": {"La–Fe": 3.37, "Pb–Fe": 3.37, "Pb–La": 3.88, "Fe–Fe": 3.89}, "lowest_mixture_of_other_formulas": [{"formula": "LaFeO3", "space_group": "Pnma", "share_of_atoms": 0.375, "formation_energy_eV_per_atom": -2.848, "structure_is_from": "the Materials Project"}, {"formula": "Fe2O3", "space_group": "R-3c", "share_of_atoms": 0.312, "formation_energy_eV_per_atom": -1.703, "structure_is_from": "the Materials Project"}, {"formula": "Pb3O4", "space_group": "P4_2/mbc", "share_of_atoms": 0.175, "formation_energy_eV_per_atom": -1.251, "structure_is_from": "the Materials Project"}, {"formula": "Pb2La2O7", "space_group": "Fd-3m", "share_of_atoms": 0.138, "formation_energy_eV_per_atom": -2.422, "structure_is_by_analogy": true}], "energy_above_that_mixture_meV_per_atom": 83}, "structure": {"cell": {"a": 5.519, "b": 7.779, "c": 5.566}, "sites": [["Pb", "2a", 0, 0, 0], ["La", "2b", 0, 0.5, 0.0095], ["Fe", "4d", 0, 0.2501, 0.5047], ["O", "2a", 0, 0, 0.4587], ["O", "2b", 0, 0.5, 0.5694], ["O", "8e", 0.2452, 0.2802, 0.25]], "relaxed_in": "r²SCAN+U (U = 2.5 eV on Fe)", "before_relaxation": {"source": "a calculated one from the Alexandria database", "space_group": "Pmn2_1", "cell": {"a": 7.943, "b": 5.67, "c": 5.555}, "sites": [["Pb", "2a", 0, 0.2046, 0], ["La", "2a", 0, 0.7094, 0.4798], ["Fe", "4b", 0.2497, 0.7536, 0.9898], ["O", "2a", 0, 0.2761, 0.585], ["O", "2a", 0, 0.7776, 0.9066], ["O", "4b", 0.2021, 0.4531, 0.1924], ["O", "4b", 0.2049, 0.9565, 0.2847]]}}, "notes_on_the_results": {"notes": ["The crystal's relaxation moved far from the starting structure.", "The crystal's relaxation began in space group Pmn2_1 with 20 atoms in the primitive cell, and ended within 0.03 Å of the higher symmetry of space group Imm2.", "Through its 12 O, Pb shares faces with 6 La and 8 Fe, and corners with 12 Pb. Through its 11 O, La shares faces with 6 Pb and 6 Fe, edges with 2 Fe, and corners with 10 La. Through its 6 O, Fe shares faces with 4 Pb and 3 La, an edge with 1 La, and corners with 6 Fe (Fe–O–Fe 159 to 166°).", "Another structure of this formula, one from the Materials Project in space group Pmn2_1, is level with the crystal, and has nearly the same volume.", "The magnetic order is undecided, since the lowest states are too close to rank with confidence.", "Occupations of the d shells' natural orbitals, out of 1 for each spin, with U = 2.5 eV on Fe: Fe, majority 1.00 × 3, 0.94, 0.93 and minority 0.26 × 2, 0.13 × 3.", "The electrons with a U may settle in several states, and this is the lowest that a search found in this cell.", "Its electrons could fill whole bands, but these overlap the next by at least 1.40 eV.", "The crystal comes out as a metal with its U, which suits insulators: a U favours moments, and an order of charges or orbitals that would open a gap can be missed."]}, "run_times": {"relaxation_and_ground_state": ["The learned potential PET-OMat, first guess at the structure, which DFT may not use (20 atoms): 8 s on 4 vCPUs (AMD EPYC).", "r²SCAN+U single point, 12 runs (20 atoms): from 10 s (24 k-points, spin-polarised, light settings) to 30 s (96 k-points, spin-polarised, light settings) on 4 vCPUs (AMD EPYC), summing to 4.0 min.", "r²SCAN+U single point, 15 runs (spin-polarised): from 15 s (20 atoms, 72 k-points, light settings) to 2.2 min (20 atoms, 480 k-points) on 16 vCPUs, summing to 8.1 min.", "r²SCAN+U search for the lowest filling of the orbitals, 3 runs (20 atoms, 18 k-points, spin-polarised, light settings): 15 to 47 s each on 4 vCPUs (AMD EPYC), summing to 1.7 min.", "r²SCAN+U relaxation, 13 runs (spin-polarised): from 33 s (20 atoms, 392 k-points, 2 steps) to 4.3 min (40 atoms, 90 k-points, 9 steps) on 16 vCPUs, summing to 30 min.", "r²SCAN+U single point with band energies, 3 runs (10 atoms, 9×9×9 k-mesh, spin-polarised): from 28 s (bands at 10 k-points) to 58 s (bands at 280 k-points) on 16 vCPUs (Intel Xeon), summing to 1.9 min.", "r²SCAN+U single point with density of states (10 atoms, 6×6×6 k-mesh, 12×12×12 k-mesh for the density of states, spin-polarised): 30 s on 16 vCPUs (Intel Xeon).", "r²SCAN+U+SOC single point with density of states (10 atoms, 6×6×6 k-mesh, 12×12×12 k-mesh for the density of states): 36 s on 16 vCPUs (AMD EPYC).", "Together these used 11 vCPU-hours."]}}